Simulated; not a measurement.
{"formula": "CaLaGa3OS6", "space_group": "P2_1", "property": "infrared spectrum", "method": {"name": "r²SCAN, from the harmonic vibrations at Γ and the Born charges", "program": "dft", "known_error": "In our tests of r²SCAN on 200 measured infrared and Raman lines of 41 crystals, half of the frequencies were within 1.6% and nine in ten within 7%, soft ones worst, but no intensity was compared with a measurement."}, "notes": ["By symmetry, the optical modes are 35A + 34B, seen in both Raman and infrared spectra.", "Only a few kinds of bond are examined in naming a mode's motion, so it may also stretch others.", "The lines are at their harmonic, transverse frequencies. Stability away from Γ wasn't calculated. Intensities are areas, averaged over directions and for a mole of the formula as it's written. A relative one has the largest as 100. Brackets give the direction of the field that is absorbed. Only the main shares of the kinetic energy are given.", "The remaining notes are on the crystal's structure and ground state.", "The gap in r²SCAN is typically 20 to 30% too narrow, by our tests."], "caution": "Some of these results are doubtful; see the notes after them.", "structure": {"cell": {"a": 6.058, "b": 9.33, "c": 9.325, "beta": 90.11}, "sites": [["Ca", "2a", 0.0118, 0, 0.4059], ["La", "2a", 0.013, 0.3044, 0.1005], ["Ga", "2a", 0.4295, 0.0275, 0.1234], ["Ga", "2a", 0.4307, 0.2808, 0.3765], ["Ga", "2a", 0.5003, 0.1554, 0.7441], ["O", "2a", 0.2842, 0.1606, 0.2422], ["S", "2a", 0.2065, 0.7867, 0.6165], ["S", "2a", 0.2071, 0.5174, 0.8854], ["S", "2a", 0.2493, 0.2193, 0.5791], ["S", "2a", 0.2504, 0.488, 0.3196], ["S", "2a", 0.2541, 0.0852, 0.9141], ["S", "2a", 0.2521, 0.8232, 0.1857]], "relaxed_in": "r²SCAN", "starting_structure": "a calculated one from the Materials Project"}, "values": {"infrared_active_lines": 69, "strongest_line_cm-1": 419, "its_intensity_km_per_mol": 533, "total_intensity_km_per_mol": 5414, "highest_polar_longitudinal_frequency_cm-1": 648, "lines": [{"frequency_cm-1": 64, "symmetry": "A (∥ b)", "relative_intensity": 0, "raman_active": true, "kinetic_energy": "Ga 42%, S 24%"}, {"frequency_cm-1": 65, "symmetry": "B (⊥ b)", "relative_intensity": 1, "raman_active": true, "kinetic_energy": "Ga 46%, S 25%"}, {"frequency_cm-1": 73, "symmetry": "A (∥ b)", "relative_intensity": 0, "raman_active": true, "kinetic_energy": "La 69%, Ga 17%"}, {"frequency_cm-1": 80, "symmetry": "A (∥ b)", "relative_intensity": 0, "raman_active": true, "kinetic_energy": "La 40%, S 27%, Ca 20%"}, {"frequency_cm-1": 88, "symmetry": "B (⊥ b)", "relative_intensity": 0, "raman_active": true, "kinetic_energy": "La 31%, Ga 28%, Ca 21%"}, {"frequency_cm-1": 91, "symmetry": "A (∥ b)", "relative_intensity": 2, "raman_active": true, "kinetic_energy": "La 45%, Ga 28%, S 16%"}, {"frequency_cm-1": 94, "symmetry": "B (⊥ b)", "relative_intensity": 2, "raman_active": true, "kinetic_energy": "La 44%, Ga 24%, S 16%"}, {"frequency_cm-1": 97, "symmetry": "A (∥ b)", "relative_intensity": 0, "raman_active": true, "kinetic_energy": "Ga 42%, S 32%, Ca 22%"}, {"frequency_cm-1": 97, "symmetry": "B (⊥ b)", "relative_intensity": 1, "raman_active": true, "kinetic_energy": "Ga 40%, S 28%, La 20%"}, {"frequency_cm-1": 105, "symmetry": "A (∥ b)", "relative_intensity": 0, "raman_active": true, "kinetic_energy": "Ga 37%, Ca 32%, S 27%"}, {"frequency_cm-1": 106, "symmetry": "B (⊥ b)", "relative_intensity": 0, "raman_active": true, "kinetic_energy": "S 39%, Ga 38%"}, {"frequency_cm-1": 106, "symmetry": "A (∥ b)", "relative_intensity": 0, "raman_active": true, "kinetic_energy": "Ga 51%, S 38%"}, {"frequency_cm-1": 114, "symmetry": "A (∥ b)", "relative_intensity": 0, "raman_active": true, "kinetic_energy": "Ga 29%, S 28%, La 26%"}, {"frequency_cm-1": 123, "symmetry": "B (⊥ b)", "relative_intensity": 2, "raman_active": true, "kinetic_energy": "Ga 49%, S 22%, La 16%"}, {"frequency_cm-1": 125, "symmetry": "A (∥ b)", "relative_intensity": 0, "raman_active": true, "kinetic_energy": "S 32%, Ga 29%, La 19%"}, {"frequency_cm-1": 126, "symmetry": "B (⊥ b)", "relative_intensity": 1, "raman_active": true, "kinetic_energy": "S 33%, Ga 33%, La 28%"}, {"frequency_cm-1": 131, "symmetry": "A (∥ b)", "relative_intensity": 0, "raman_active": true, "kinetic_energy": "Ga 37%, Ca 26%, S 23%"}, {"frequency_cm-1": 135, "symmetry": "B (⊥ b)", "relative_intensity": 12, "raman_active": true, "kinetic_energy": "S 51%, Ga 27%, La 16%"}, {"frequency_cm-1": 136, "symmetry": "A (∥ b)", "relative_intensity": 1, "raman_active": true, "kinetic_energy": "Ga 49%, S 26%, Ca 25%"}, {"frequency_cm-1": 140, "symmetry": "B (⊥ b)", "relative_intensity": 8, "raman_active": true, "kinetic_energy": "Ga 43%, S 35%"}, {"frequency_cm-1": 141, "symmetry": "A (∥ b)", "relative_intensity": 0, "raman_active": true, "kinetic_energy": "S 57%, Ga 26%"}, {"frequency_cm-1": 144, "symmetry": "B (⊥ b)", "relative_intensity": 2, "raman_active": true, "kinetic_energy": "S 78%, Ga 19%"}, {"frequency_cm-1": 147, "symmetry": "A (∥ b)", "relative_intensity": 3, "raman_active": true, "kinetic_energy": "S 44%, Ga 28%, Ca 23%"}, {"frequency_cm-1": 151, "symmetry": "B (⊥ b)", "relative_intensity": 35, "raman_active": true, "kinetic_energy": "Ca 36%, S 26%, Ga 23%"}, {"frequency_cm-1": 151, "symmetry": "A (∥ b)", "relative_intensity": 0, "raman_active": true, "kinetic_energy": "S 52%, Ga 39%"}, {"frequency_cm-1": 155, "symmetry": "B (⊥ b)", "relative_intensity": 0, "raman_active": true, "kinetic_energy": "Ca 42%, S 36%, Ga 19%"}, {"frequency_cm-1": 161, "symmetry": "B (⊥ b)", "relative_intensity": 1, "raman_active": true, "kinetic_energy": "S 78%"}, {"frequency_cm-1": 167, "symmetry": "A (∥ b)", "relative_intensity": 0, "raman_active": true, "kinetic_energy": "S 79%"}, {"frequency_cm-1": 172, "symmetry": "B (⊥ b)", "relative_intensity": 18, "raman_active": true, "kinetic_energy": "Ca 49%, S 20%, Ga 16%"}, {"frequency_cm-1": 172, "symmetry": "A (∥ b)", "relative_intensity": 0, "raman_active": true, "kinetic_energy": "S 85%"}, {"frequency_cm-1": 175, "symmetry": "B (⊥ b)", "relative_intensity": 22, "raman_active": true, "kinetic_energy": "S 47%, Ga 23%, La 21%"}, {"frequency_cm-1": 177, "symmetry": "A (∥ b)", "relative_intensity": 72, "raman_active": true, "kinetic_energy": "S 59%, Ca 25%"}, {"frequency_cm-1": 182, "symmetry": "B (⊥ b)", "relative_intensity": 41, "raman_active": true, "kinetic_energy": "S 56%, Ga 24%, Ca 15%"}, {"frequency_cm-1": 189, "symmetry": "B (⊥ b)", "relative_intensity": 24, "raman_active": true, "kinetic_energy": "Ga 47%, S 38%"}, {"frequency_cm-1": 190, "symmetry": "A (∥ b)", "relative_intensity": 3, "raman_active": true, "kinetic_energy": "S 49%, Ga 30%"}, {"frequency_cm-1": 195, "symmetry": "A (∥ b)", "relative_intensity": 0, "raman_active": true, "kinetic_energy": "S 72%"}, {"frequency_cm-1": 197, "symmetry": "B (⊥ b)", "relative_intensity": 1, "raman_active": true, "kinetic_energy": "S 91%"}, {"frequency_cm-1": 199, "symmetry": "A (∥ b)", "relative_intensity": 16, "raman_active": true, "kinetic_energy": "S 68%, Ga 25%"}, {"frequency_cm-1": 203, "symmetry": "B (⊥ b)", "relative_intensity": 9, "raman_active": true, "kinetic_energy": "S 72%, Ga 19%"}, {"frequency_cm-1": 219, "symmetry": "A (∥ b)", "relative_intensity": 52, "raman_active": true, "kinetic_energy": "S 62%, Ga 18%"}, {"frequency_cm-1": 220, "symmetry": "B (⊥ b)", "relative_intensity": 52, "raman_active": true, "kinetic_energy": "S 56%, Ga 21%"}, {"frequency_cm-1": 239, "symmetry": "A (∥ b)", "relative_intensity": 0, "raman_active": true, "kinetic_energy": "S 66%, Ga 28%"}, {"frequency_cm-1": 258, "symmetry": "B (⊥ b)", "relative_intensity": 5, "raman_active": true, "kinetic_energy": "S 82%"}, {"frequency_cm-1": 285, "symmetry": "A (∥ b)", "relative_intensity": 31, "raman_active": true, "kinetic_energy": "O 56%, S 30%", "motion": "turns Ga₂O groups"}, {"frequency_cm-1": 285, "symmetry": "B (⊥ b)", "relative_intensity": 31, "raman_active": true, "kinetic_energy": "O 56%, S 28%", "motion": "turns Ga₂O groups"}, {"frequency_cm-1": 300, "symmetry": "B (⊥ b)", "relative_intensity": 2, "raman_active": true, "kinetic_energy": "S 84%, Ga 16%", "motion": "stretches Ga–S"}, {"frequency_cm-1": 307, "symmetry": "A (∥ b)", "relative_intensity": 0, "raman_active": true, "kinetic_energy": "S 69%, Ga 28%", "motion": "stretches Ga–S"}, {"frequency_cm-1": 312, "symmetry": "A (∥ b)", "relative_intensity": 9, "raman_active": true, "kinetic_energy": "S 72%, Ga 28%", "motion": "stretches Ga–S"}, {"frequency_cm-1": 313, "symmetry": "B (⊥ b)", "relative_intensity": 11, "raman_active": true, "kinetic_energy": "S 64%, Ga 34%", "motion": "stretches Ga–S"}, {"frequency_cm-1": 316, "symmetry": "B (⊥ b)", "relative_intensity": 4, "raman_active": true, "kinetic_energy": "S 79%, Ga 21%", "motion": "stretches Ga–S"}, {"frequency_cm-1": 321, "symmetry": "A (∥ b)", "relative_intensity": 2, "raman_active": true, "kinetic_energy": "S 74%, Ga 24%", "motion": "stretches Ga–S"}, {"frequency_cm-1": 335, "symmetry": "A (∥ b)", "relative_intensity": 2, "raman_active": true, "kinetic_energy": "S 63%, Ga 37%", "motion": "stretches Ga–S"}, {"frequency_cm-1": 344, "symmetry": "B (⊥ b)", "relative_intensity": 28, "raman_active": true, "kinetic_energy": "S 65%, Ga 34%", "motion": "stretches Ga–S"}, {"frequency_cm-1": 360, "symmetry": "B (⊥ b)", "relative_intensity": 56, "raman_active": true, "kinetic_energy": "S 78%, Ga 16%", "motion": "stretches Ga–S"}, {"frequency_cm-1": 360, "symmetry": "A (∥ b)", "relative_intensity": 46, "raman_active": true, "kinetic_energy": "S 77%, Ga 17%", "motion": "stretches Ga–S"}, {"frequency_cm-1": 368, "symmetry": "A (∥ b)", "relative_intensity": 17, "raman_active": true, "kinetic_energy": "S 80%, Ga 20%", "motion": "stretches Ga–S"}, {"frequency_cm-1": 369, "symmetry": "B (⊥ b)", "relative_intensity": 7, "raman_active": true, "kinetic_energy": "S 79%, Ga 20%", "motion": "stretches Ga–S"}, {"frequency_cm-1": 384, "symmetry": "A (∥ b)", "relative_intensity": 0, "raman_active": true, "kinetic_energy": "S 82%, Ga 17%", "motion": "stretches Ga–S"}, {"frequency_cm-1": 392, "symmetry": "B (⊥ b)", "relative_intensity": 88, "raman_active": true, "kinetic_energy": "S 69%, Ga 28%", "motion": "stretches Ga–S"}, {"frequency_cm-1": 392, "symmetry": "A (∥ b)", "relative_intensity": 11, "raman_active": true, "kinetic_energy": "S 76%, Ga 22%", "motion": "stretches Ga–S"}, {"frequency_cm-1": 395, "symmetry": "B (⊥ b)", "relative_intensity": 51, "raman_active": true, "kinetic_energy": "S 72%, Ga 27%", "motion": "stretches Ga–S"}, {"frequency_cm-1": 399, "symmetry": "A (∥ b)", "relative_intensity": 2, "raman_active": true, "kinetic_energy": "S 75%, Ga 23%", "motion": "stretches Ga–S"}, {"frequency_cm-1": 407, "symmetry": "B (⊥ b)", "relative_intensity": 1, "raman_active": true, "kinetic_energy": "S 84%", "motion": "stretches Ga–S"}, {"frequency_cm-1": 416, "symmetry": "A (∥ b)", "relative_intensity": 2, "raman_active": true, "kinetic_energy": "O 47%, S 30%, Ga 23%", "motion": "stretches Ga–S"}, {"frequency_cm-1": 419, "symmetry": "B (⊥ b)", "relative_intensity": 100, "raman_active": true, "kinetic_energy": "O 81%", "motion": "stretches Ga–O symmetrically"}, {"frequency_cm-1": 424, "symmetry": "A (∥ b)", "relative_intensity": 2, "raman_active": true, "kinetic_energy": "S 60%, O 32%", "motion": "stretches Ga–S"}, {"frequency_cm-1": 429, "symmetry": "B (⊥ b)", "relative_intensity": 4, "raman_active": true, "kinetic_energy": "S 77%, Ga 22%", "motion": "stretches Ga–S"}, {"frequency_cm-1": 636, "symmetry": "A (∥ b)", "relative_intensity": 61, "raman_active": true, "kinetic_energy": "O 90%", "motion": "stretches Ga–O antisymmetrically"}, {"frequency_cm-1": 637, "symmetry": "B (⊥ b)", "relative_intensity": 58, "raman_active": true, "kinetic_energy": "O 90%", "motion": "stretches Ga–O antisymmetrically"}]}, "ground_state": {"method": "r²SCAN", "program": "dft", "energy_above_hull_meV_per_atom": 0, "magnetic_order": "none"}, "notes_on_the_results": {"notes": ["The second strongest line, at 392 cm⁻¹, is 88% as strong as the strongest, so a small error could make them change places.", "The Born charges, as means over directions and each element's atoms, are 2.59 for Ca, 4.02 for La, 2.67 for Ga, −2.65 for O and −2.00 for S. A line's dipole needn't follow from the mean Born charges, since their principal values run from −3.39 to −1.73 for O and from −2.71 to −1.41 for S."]}, "run_times": {"this_property": ["r²SCAN DFPT Γ-point phonons, permittivity and Born charges with their ground state (24 atoms, 16 k-points, further k-points of its own for the field's response): 2.4 min on 16 vCPUs (Intel Xeon)."]}}